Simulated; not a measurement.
{"formula": "RbBe2CrF8", "space_group": "R-3", "property": "orbital make-up of the electronic states", "method": {"name": "r²SCAN+U (U = 1 eV on Cr), with Löwdin's projections of the states", "program": "our DFT code", "known_error": "In our tests on eleven compounds of Cr to Ni, VASP's U, which acts on other orbitals than our DFT code's, gave the d states 1 to 9 points more of the valence edge, in one made the lowest empty state another band's, and moved the d states' centre up by up to 0.4 eV and the anion's p down by up to 0.6 in the five where those were compared, while another choice of orbitals often changes a share by 10 to 60% of itself."}, "notes": ["Our DFT code projects the states on free atoms' orbitals, made orthogonal by Löwdin's method, and our own script averages over energy, so counts and shares are approximate.", "A shell's centre is the mean energy of the middle 80% of its filled states, over all its element's atoms, and its marks are the means around their 10% and 90% points. Its count includes its share of the bonds, so a formally empty shell has one too.", "What a shell has below the lowest energy that is counted, as in the 2s bands of N, O and F, is left out, so its count can be short.", "Energies are from the valence-band top, and states are counted down to −12 eV, or −17 for Rb 4p. A shell may have gaps between its marks, so its centre is a mean and needn't be a level. Weight in a distant band can pull a mark far out, and the centre too.", "The U lowers the filled states of the shell that it acts on and raises the empty ones, so these figures depend on its size.", "The shares of the highest filled and the lowest empty state are means over any states that are degenerate with them. Those within 0.3 eV can differ, since a flatter band nearby can outweigh that state.", "The rest of the states lies in shells that aren't named, such as most elements' outer s, or in no orbital, as between the atoms. Most metals' empty p shells aren't projected on, so their neighbours' counts and shares take in part of that weight.", "These states are calculated without spin–orbit coupling, which would split Rb 4p.", "The remaining notes are on the crystal's structure and ground state.", "In our tests on five chlorides and bromides, the gap in r²SCAN with a U was up to 1.5 eV too narrow. We have tested no fluoride, whose gap may be several eV too narrow.", "r²SCAN+U can choose the wrong magnetic order, or give one to a crystal that really has none."], "caution": "The crystal's structure or ground state is in some doubt; see the notes after the results.", "structure": {"cell": {"a": 4.778, "c": 24.465}, "sites": [["Rb", "3a", 0, 0, 0], ["Be", "6c", 0, 0, 0.236], ["Cr", "3b", 0, 0, 0.5], ["F", "6c", 0, 0, 0.2966], ["F", "18f", 0.0099, 0.3782, 0.8795]], "relaxed_in": "r²SCAN+U (U = 1 eV on Cr)", "starting_structure": "a calculated one from the Alexandria database"}, "values": {"filled_shells": {"Rb 4p": {"electrons_per_atom": 6.0, "centre_eV": -7.31, "lower_mark_eV": -7.4, "upper_mark_eV": -7.2}, "Cr 3d": {"electrons_per_atom": 3.8, "centre_eV": -1.93, "lower_mark_eV": -5.4, "upper_mark_eV": 0.0}, "F 2p": {"electrons_per_atom": 5.6, "centre_eV": -3.23, "lower_mark_eV": -5.4, "upper_mark_eV": -1.4}}, "shares_within_0.3_eV_of_the_valence_band_top_percent": {"Cr 3d": 69, "F 2p": 27, "the rest": 4}, "shares_within_0.3_eV_of_the_conduction_band_bottom_percent": {"Cr 3d": 74, "F 2p": 18, "the rest": 8}, "shares_of_the_highest_filled_state_percent": {"Cr 3d": 65, "F 2p": 32, "the rest": 3}, "shares_of_the_lowest_empty_state_percent": {"Cr 3d": 74, "F 2p": 18, "the rest": 8}, "other_spins_edge_below_the_valence_band_top_eV": 1.23, "other_spins_edge_above_the_conduction_band_bottom_eV": 0.83, "top_and_bottom_have_opposite_spins": false}, "ground_state": {"method": "r²SCAN+U", "program": "our DFT code", "energy_above_hull_meV_per_atom": 6, "magnetic_order": "ferromagnetic", "kind_of_order_is_decided_in_this_method": false}, "notes_on_the_results": {"notes": ["The highest energy at which Rb 4p holds most of the states is −7.20 eV, and the next band begins 1.00 eV above that.", "The remaining notes are on the crystal's structure and ground state.", "The magnetic order is undecided, since the lowest states are too close to rank with confidence."]}, "run_times": {"this_property": ["Our DFT code, r²SCAN+U single point with density of states (12 atoms, 6×6×6 k-mesh, 14×14×14 k-mesh for the density of states, spin-polarised): 23 s on 16 vCPUs (AMD EPYC)."]}}